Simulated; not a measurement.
{"formula": "BaCaSc2F10", "space_group": "I4/mmm", "property": "spin–orbit splittings at the band edges", "method": {"name": "r²SCAN with spin–orbit coupling", "program": "dft", "known_error": "In our tests on 11 semiconductors with no atom heavier than tellurium, r²SCAN's split-off energies were typically 5% under the measured ones (in Carrier and Wei, arXiv:cond-mat/0403409), while its gaps are usually too narrow, and its spin splittings have had only one test against measurement (Sakano et al., arXiv:1205.3005)."}, "notes": ["The bands, and so the gap, were made self-consistent with spin–orbit coupling, with no atom moved.", "The crystal has an inversion, which with time reversal keeps every level twofold, so no band's spins are split.", "Coordinates of k are in the reciprocal axes of the conventional cell.", "The remaining notes are on the crystal's structure and ground state.", "The gap of a halide in r²SCAN is typically 25 to 35% too narrow, by our tests."], "structure": {"cell": {"a": 7.8, "c": 11.408}, "sites": [["Ba", "4d", 0, 0.5, 0.25], ["Ca", "4e", 0, 0, 0.2576], ["Sc", "8h", 0.2615, 0.2615, 0], ["F", "8i", 0.3285, 0, 0], ["F", "16m", 0.1786, 0.1786, 0.1588], ["F", "16n", 0, 0.2319, 0.3943]], "relaxed_in": "r²SCAN", "starting_structure": "a guess, made by putting other elements into another crystal's structure, and relaxing or resizing it with learned potentials"}, "values": {"r²SCAN_gap_without_the_coupling_eV": 6.74, "r²SCAN_gap_with_the_coupling_eV": 6.74, "valence_top_at": "Γ", "conduction_bottom_at": "zone-boundary point k = (0.5, 0.5, 0)", "valence_spin_splitting_meV": 0, "valence_spin_splitting_coefficient_α_eV_Å": 0, "conduction_spin_splitting_meV": 0, "conduction_spin_splitting_coefficient_α_eV_Å": 0}, "ground_state": {"method": "r²SCAN", "program": "dft", "energy_above_hull_meV_per_atom": 2, "magnetic_order": "none"}, "notes_on_the_results": {"notes": ["Without the coupling, neither edge is a threefold level that lies clear of the other bands, so no split-off energy is given."]}, "run_times": {"this_property": ["r²SCAN+SOC single point with band energies (28 atoms, 3×3×3 k-mesh, with a search for the band edges over many further k-points): 19 s on 16 vCPUs (AMD EPYC)."]}}